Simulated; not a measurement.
{"formula": "IrF3", "space_group": "R-3c", "property": "Seebeck coefficient against doping and temperature", "of": {"carriers": "electrons"}, "method": {"name": "Boltzmann equation at a constant relaxation time, on r²SCAN's bands with spin–orbit coupling", "program": "The DFT code and BoltzTraP2 26.3.1"}, "notes": ["BoltzTraP2 interpolated the bands from 224 k-points that symmetry leaves distinct, and misses further points near the edges by about 1 meV.", "Each mass is that of one parabolic band with as many electrons and the same conductivity or Seebeck coefficient. Those are of the electrons alone, and count the undoped crystal's own among them.", "The values without an axis are for grains of all orientations side by side.", "While one sign of carrier conducts, the coefficient depends on how the relaxation time changes with energy, and not on its length. The second set of values has scattering in proportion to the density of states, which in doped crystals missed measurements by more, nearly always falling short, and sometimes had the wrong sign.", "Doping only moves the Fermi level in the static crystal's bands, which is crude at 10²¹ per cm³. Phonon drag and polarons are left out, and whether the crystal can be so doped or so heated isn't calculated.", "The remaining notes are on the crystal's structure and ground state.", "In our tests on compounds of Rh, Ir, Pd, Pt or Au with oxygen or a halogen, the gap in r²SCAN was typically 30 to 50% narrower than HSE06's, which may itself be too wide."], "caution": "Some of these results are doubtful; see the notes after them.", "values": {"net_doping_per_cm3": [1e+18, 1e+19, 1e+20, 1e+21], "seebeck_coefficient_microvolt_per_K": {"300 K": [-800, -602, -404, -211], "600 K": [-864, -666, -467, -269], "900 K": [-885, -696, -498, -299]}, "seebeck_coefficient_with_scattering_by_density_of_states_microvolt_per_K": {"300 K": [-759, -561, -364, -184], "600 K": [-854, -656, -458, -264], "900 K": [-880, -701, -503, -306]}, "seebeck_coefficient_by_axis_microvolt_per_K": {"a": {"300 K": [-797, -599, -401, -209], "600 K": [-862, -663, -465, -267], "900 K": [-882, -694, -496, -297]}, "c": {"300 K": [-806, -608, -410, -216], "600 K": [-869, -671, -472, -274], "900 K": [-889, -701, -503, -304]}}, "conductivity_over_relaxation_time_1e18_per_ohm_m_s": {"300 K": [0.0082, 0.082, 0.82, 8.2], "600 K": [0.0078, 0.078, 0.78, 7.7], "900 K": [0.0075, 0.074, 0.74, 7.4]}, "conductivity_over_relaxation_time_by_axis_1e18_per_ohm_m_s": {"a": {"300 K": [0.0085, 0.085, 0.85, 8.4], "600 K": [0.0079, 0.079, 0.79, 7.8], "900 K": [0.0076, 0.074, 0.74, 7.4]}, "c": {"300 K": [0.0076, 0.076, 0.76, 7.7], "600 K": [0.0076, 0.076, 0.76, 7.6], "900 K": [0.0075, 0.074, 0.74, 7.3]}}, "undoped_seebeck_coefficient_microvolt_per_K": {"900 K": -560}, "undoped_seebeck_coefficient_with_scattering_by_density_of_states_microvolt_per_K": {"900 K": -240}, "undoped_seebeck_coefficient_by_axis_microvolt_per_K": {"a": {"900 K": -563}, "c": {"900 K": -555}}, "undoped_conductivity_over_relaxation_time_1e18_per_ohm_m_s": {"900 K": 0.0011}, "undoped_conductivity_over_relaxation_time_by_axis_1e18_per_ohm_m_s": {"a": {"900 K": 0.0011}, "c": {"900 K": 0.0011}}, "undoped_carriers_of_each_sign_per_cm3": {"900 K": 1.2e+17}, "fermi_level_above_the_conduction_band_bottom_eV": {"300 K": [-0.18, -0.12, -0.06, 0.01], "600 K": [-0.4, -0.28, -0.16, -0.04], "900 K": [-0.64, -0.47, -0.29, -0.1]}, "conductivity_mass_in_electron_masses": {"300 K": [3.4, 3.4, 3.4, 3.5], "600 K": [3.6, 3.6, 3.6, 3.6], "900 K": [3.8, 3.8, 3.8, 3.8]}, "seebeck_mass_in_electron_masses": {"300 K": [11, 11, 11, 11], "600 K": [8.8, 8.8, 8.8, 8.6], "900 K": [7.5, 7.5, 7.4, 7.3]}, "highest_power_factor_over_relaxation_time_1e10_W_per_m_K2_s": {"300 K": 36, "600 K": 56, "900 K": 66}, "doping_at_that_power_factor_per_cm3": {"300 K": 1e+21, "600 K": 1e+21, "900 K": 1e+21}, "seebeck_coefficient_at_that_power_factor_microvolt_per_K": {"300 K": -211, "600 K": -269, "900 K": -299}, "gap_of_these_bands_eV": 1.58}, "structure": {"cell": {"a": 4.94, "c": 13.723}, "sites": [["Ir", "6b", 0, 0, 0], ["F", "18e", 0.3301, 0, 0.25]], "relaxed_in": "r²SCAN", "starting_structure": "a measured one from the Crystallography Open Database"}, "ground_state": {"method": "r²SCAN", "program": "dft", "energy_above_hull_meV_per_atom": 0, "magnetic_order": "none"}, "notes_on_the_results": {"notes": ["The undoped crystal's own electrons and holes change the coefficient by 10 μV/K or more up to 10¹⁸ per cm³ at 900 K, and the second set's often at heavier doping and lower temperature too. Those values hang on the gap, and on giving electrons and holes the same relaxation time. r²SCAN usually makes a gap too narrow. HSE06 gives these bands a gap of 3.11 eV.", "The bands have a gap of 1.58 eV, against a gap of 1.66 eV without spin–orbit coupling.", "Within 0.3 eV of their bottom, the conduction bands have minima at the zone-boundary point k = (0, 0.5, 1) (3 valleys), at Γ (one valley, 0.13 eV higher) and at a point near k = (0.27, 0.46, 0.5) (6 valleys, 0.25 eV higher). Here k is in the reciprocal axes of the conventional cell. Valleys with a barrier of under 15 meV between them count as one.", "The undoped values hang on the gap, and the coefficient above all on the assumption that electrons and holes have the same relaxation time. At 300 and 600 K the gap is too wide for the sums to give them.", "The highest power factor is sought among the dopings of 10¹⁷ to 10²¹ per cm³ that give the coefficient the carriers' own sign, and leave the Fermi level within 0.5 eV of the gap. At 300, 600 and 900 K it is still rising at one of those limits."], "on_the_method": {"known_error": "In our only tests with gaps over 1 eV in r²SCAN, on three oxides and TiCoSb, whose gaps reach 2.2 eV, it fell short of all 14 measured coefficients, typically by a third."}}, "run_times": {"this_property": ["r²SCAN+SOC single point with band energies, 2 runs (8 atoms, 100 k-points): 7 s (bands at 49 k-points) and 14 s (bands at 215 k-points) on 16 vCPUs (AMD EPYC).", "BoltzTraP2, band interpolation and Boltzmann transport (8 atoms, 7 bands, 224 irreducible k-points): 5 s on 4 vCPUs (Intel Xeon).", "BoltzTraP2, band interpolation and search for valleys (8 atoms, 7 bands, 224 irreducible k-points): 2 s on 4 vCPUs (Intel Xeon).", "Together these used 6.1 vCPU-minutes."]}}